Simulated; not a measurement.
{"formula": "LiNb3O8", "space_group": "P2_1/c", "property": "surface energy and band edges", "of": {"face": "(1 0 1)", "termination": "4 O, with 4 O at 0.16 Å and LiNb3 at 0.44 Å beneath it as cut"}, "method": {"name": "r²SCAN on a slab, with HSE06 for the band edges that are marked so", "program": "dft", "known_error": "In our tests on ten faces, ionisation energies were on average 0.4 eV off in HSE06 and 0.8 in r²SCAN, and up to 1.1 and 1.7 too low (MgO), and seven faces' affinities 0.3 and 0.4 eV off on average, and up to 0.9 and 1.2; the surface energy is untested."}, "notes": ["The band edges are the crystal's own, and leave out the face's states in the gap.", "The cut breaks 12.6 Nb–O (2.03 to 2.36 Å) and 4.2 Li–O (2.31 to 2.35 Å) bonds per nm², for the two new faces together.", "The slab is bare and stoichiometric. A learned potential (PET-OMat) chose its cut and starting positions, from which r²SCAN relaxed it, with its middle held. A reconstruction may have been missed.", "The remaining notes are on the crystal's structure and ground state.", "In a wide-gap oxide of Ti, V, Nb, Ta, Mo or W, the gap in r²SCAN is typically 0 to 15% below the measured edge of absorption, by our tests."], "caution": "Some of these results are doubtful; see the notes after them.", "structure": {"cell": {"a": 7.492, "b": 5.025, "c": 15.329, "beta": 107.31}, "sites": [["Li", "4e", 0.2393, 0.2425, 0.0793], ["Nb", "4e", 0.0189, 0.7416, 0.1649], ["Nb", "4e", 0.2516, 0.7452, 0.4258], ["Nb", "4e", 0.4912, 0.2333, 0.3314], ["O", "4e", 0.0003, 0.0625, 0.0986], ["O", "4e", 0.0851, 0.584, 0.7837], ["O", "4e", 0.1479, 0.0667, 0.451], ["O", "4e", 0.2364, 0.5973, 0.155], ["O", "4e", 0.279, 0.0813, 0.8451], ["O", "4e", 0.3527, 0.6031, 0.5395], ["O", "4e", 0.4143, 0.0678, 0.2177], ["O", "4e", 0.4613, 0.578, 0.8994]], "relaxed_in": "r²SCAN", "starting_structure": "a measured one from the Crystallography Open Database", "slab": {"atoms": 144, "thickness_A": 17.3, "surface_cell": {"a": 5.02, "b": 18.96, "gamma": 90.0}}}, "values": {"surface_energy_J_per_m2": 0.91, "ionisation_energy_eV": 8.8, "electron_affinity_eV": 5.2, "ionisation_energy_hse06_eV": 9.59, "electron_affinity_hse06_eV": 4.95, "gap_at_face_eV": 2.86, "filled_surface_states_above_valence_top_eV": 0.49, "empty_surface_states_below_conduction_bottom_eV": 0.25, "tensile_surface_stress_averaged_over_directions_N_per_m": -0.8, "outer_atoms_move_out_from_slab_middle_A": {"O": {"least": -0.06, "greatest": 0.7}}}, "ground_state": {"method": "r²SCAN", "program": "dft", "energy_above_hull_meV_per_atom": 0, "magnetic_order": "none"}, "notes_on_the_results": {"notes": ["Relaxing moves O atoms by up to 1.5 Å, so the values are of a face that has rearranged, and may no longer end as it was cut."]}, "run_times": {"this_property": ["The learned potential PET-OMat, first guess at the structure, which DFT may not use (48 atoms): 14 s on 4 vCPUs (Intel Xeon).", "The learned potential PET-OMat, screening and relaxations of candidate slabs, 4 runs: from 3.9 min (at most 128 atoms, 1 face) to 18 min (at most 200 atoms, 10 faces) on 16 vCPUs, summing to 33 min.", "r²SCAN relaxation in a fixed cell, 6 runs (cell with vacuum): from 27 s (48 atoms, 12 k-points, 9 steps) to 2.8 min (144 atoms, 8 k-points, 8 steps) on 16 vCPUs (AMD EPYC), summing to 8.5 min.", "r²SCAN single point, 12 runs: from 11 s (48 atoms, 24 k-points) to 96 s (144 atoms, 8 k-points, cell with vacuum) on 16 vCPUs (AMD EPYC), summing to 6.4 min.", "r²SCAN single point with band energies, 3 runs (cell with vacuum): from 73 s (96 atoms, 12 k-points, bands at 29 k-points) to 3.3 min (144 atoms, 8 k-points, bands at 18 k-points) on 16 vCPUs (AMD EPYC), summing to 6.6 min.", "r²SCAN single point with band energies, 2 runs (48 atoms, 12 k-points, bands at 1 k-point): 20 s each on 4 vCPUs (AMD EPYC).", "HSE06 single point with band energies (48 atoms, 12 k-points, bands at 4 k-points): 61 s on 16 vCPUs (AMD EPYC).", "HSE06 single point (48 atoms, 6 k-points, cell with vacuum): 6.8 min on 16 vCPUs (AMD EPYC).", "HSE06 single point, 2 runs (96 atoms, 3 k-points, cell with vacuum): 18 min each on 32 vCPUs (AMD EPYC).", "Together these used 36 vCPU-hours.", "These runs were for 3 cuts of its faces together."]}}